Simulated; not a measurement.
{"formula": "Zn3In3Ga8", "space_group": "Immm", "property": "relaxed structure and formation energy", "method": {"name": "r²SCAN", "program": "dft", "known_error": "On alloys and other crystals with few anions or none in our tests, it missed measured formation enthalpies by 0.05 eV per atom and volumes by 1.5% on average. Its competing phases and elements may have used any of our builds. Put on one zero, their energies agreed within 0.13 meV per atom in nine of ten, but about one magnetic run in fifty ended in another state."}, "notes": ["The hull is built from a list of measured and predicted phases of these elements, in the same method. Most of those were relaxed by a learned potential and then loosely by DFT, which in a few left the potential's cell as it was.", "The states at the Fermi level are averaged over about 0.1 eV.", "A label such as Zn1 counts that element's sites, in the structure's order.", "The formation energy is relative to hcp Zn, tetragonal In and α-Ga.", "Our list of phases has no other structure of this formula, so none was compared."], "structure": {"cell": {"a": 4.206, "b": 10.352, "c": 12.291}, "sites": [["Zn", "2a", 0, 0, 0], ["Zn", "4h", 0, 0.3052, 0.5], ["In", "2d", 0.5, 0, 0.5], ["In", "4j", 0.5, 0, 0.1835], ["Ga", "8l", 0, 0.1257, 0.3411], ["Ga", "8l", 0, 0.2112, 0.138]], "relaxed_in": "r²SCAN", "before_relaxation": {"source": "a calculated one from the Alexandria database", "space_group": "Immm", "cell": {"a": 4.295, "b": 10.203, "c": 12.785}, "sites": [["Zn", "2a", 0, 0, 0], ["Zn", "4h", 0, 0.3264, 0.5], ["In", "2d", 0.5, 0, 0.5], ["In", "4j", 0.5, 0, 0.1988], ["Ga", "8l", 0, 0.1308, 0.3498], ["Ga", "8l", 0, 0.2075, 0.141]]}}, "values": {"formation_energy_eV_per_atom": 0.068, "energy_above_hull_meV_per_atom": 71, "cohesive_energy_eV_per_atom": 2.38, "band_gap_eV": 0.0, "states_at_fermi_level_per_eV_per_atom": 0.35, "unenhanced_sommerfeld_coefficient_mJ_per_K2_per_mol_of_atoms": 0.83, "density_g_per_cm3": 6.82, "volume_Å3_per_atom": 19.11, "magnetic_order": "none", "dimensions_of_bonding": 3, "is_polar": false, "nearest_neighbours_Å": {"Ga–Ga": 2.6, "Zn–Ga": 2.7, "Zn–In": 3.03, "In–Ga": 3.08}, "neighbours": {"Zn1": "4 Ga at 2.77 Å, 4 Zn at 2.91 Å and 4 In at 3.08 Å [cuboctahedron]", "Zn2": "6 Ga (2 at 2.70 and 4 at 2.71 Å), 2 Zn at 2.91 Å and 2 In at 3.03 Å", "In1": "12 Ga (8 at 3.15 and 4 at 3.44 Å)", "In2": "4 Zn (2 at 3.03 and 2 at 3.08 Å) and 8 Ga (4 at 3.08 and 4 at 3.14 Å)", "Ga1": "4 Ga (1 at 2.60, 1 at 2.65 and 2 at 2.71 Å), 1 Zn at 2.70 Å and 4 In (2 at 3.14 and 2 at 3.15 Å)", "Ga2": "3 Ga (1 at 2.65 and 2 at 2.71 Å), 3 Zn (2 at 2.71 and 1 at 2.77 Å) and 3 In (2 at 3.08 and 1 at 3.44 Å) [1 more Ga at 3.39 Å]"}, "shortest_distances_of_other_pairs_Å": {"In–In": 3.89}, "lowest_mixture_of_other_formulas": [{"formula": "Ga", "share_of_atoms": 0.571}, {"formula": "ZnIn2", "space_group": "Fm-3m", "share_of_atoms": 0.321, "formation_energy_eV_per_atom": -0.011, "structure_is_from": "Alexandria"}, {"formula": "Zn", "share_of_atoms": 0.107}], "energy_above_that_mixture_meV_per_atom": 71}, "notes_on_the_results": {"notes": ["DFT reaches this structure both by itself and after a learned potential has taken the relaxation's first steps. No distortion of lower symmetry was looked for, except any that an order of spins or orbitals brings, so the crystal may be unstable against one.", "No moments survive from a start with parallel spins."]}, "run_times": {"relaxation_and_ground_state": ["The learned potential PET-MAD, first guess at the structure, which DFT may not use (14 atoms): 17 s on 4 vCPUs (AMD EPYC).", "r²SCAN single point, 3 runs (14 atoms): from 17 s (40 k-points, spin-polarised) to 18 s (135 k-points, light settings) on 4 vCPUs (Intel Xeon), summing to 52 s.", "r²SCAN single point (14 atoms, 135 k-points, spin-polarised, light settings): 7 s on 16 vCPUs (Intel Xeon).", "r²SCAN relaxation, 4 runs (14 atoms): from 12 s (81 k-points, 6 steps) to 27 s (324 k-points, 6 steps) on 16 vCPUs (Intel Xeon), summing to 75 s.", "r²SCAN single point with band energies (14 atoms, 160 k-points, bands at 135 k-points): 23 s on 16 vCPUs (Intel Xeon).", "Together these used 33 vCPU-minutes."]}}